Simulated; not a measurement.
{"formula": "TiFe22B6", "space_group": "Fm-3m", "property": "electric field gradients and quadrupole couplings", "method": {"name": "r²SCAN", "program": "dft", "known_error": "In our tests on 74 crystals, none a known magnet or with a U, 83 quadrupole couplings lay typically 10% from the measured ones, but small ones can be far off, and in four salts with nearly degenerate d orbitals Fe's Mössbauer splittings were mostly 1.6 to 3 times too large."}, "notes": ["The gradients are for atoms at rest. Vzz is the tensor's principal value of largest size. A coupling is the size of eQVzz/h, for the isotope's tabulated quadrupole moment Q (Stone, IAEA, INDC(NDS)-0833, 2021). A site's number counts its element's sites in the structure's order.", "The gradients are those of the magnetic state, whose order, uneven filling of the orbitals or slight distortion can give a site a gradient or an asymmetry that the structure's symmetry forbids. Where it makes a site's atoms differ, the largest is given. An NQR line leaves out the hyperfine field of that order, which would split it.", "The remaining notes are on the crystal's structure and ground state.", "r²SCAN puts the magnetic metals Cr, Fe and Co too low in energy beside many of their compounds, so one that has been made can seem unstable, most of all where that element is among its competing phases.", "r²SCAN can give a metal moments that are too large, or that the real one lacks, and can choose the wrong order."], "caution": "Some of these results are doubtful; see the notes after them.", "values": {"sites": {"Ti": {"Vzz_1e21_V_per_m2": 0.0}, "Fe1": {"Vzz_1e21_V_per_m2": 0.0}, "Fe2": {"Vzz_1e21_V_per_m2": 2.1, "asymmetry": 0.0}, "Fe3": {"Vzz_1e21_V_per_m2": 2.8, "asymmetry": 0.4}, "B": {"Vzz_1e21_V_per_m2": 0.37, "asymmetry": 0.0, "Vzz_axis": "along ⟨100⟩", "isotope": "11B", "quadrupole_coupling_size_MHz": 0.363, "highest_NQR_line_MHz": 0.182}}}, "structure": {"cell": {"a": 10.676}, "sites": [["Ti", "4a", 0, 0, 0], ["Fe", "8c", 0.25, 0.25, 0.25], ["Fe", "32f", 0.3832, 0.3832, 0.3832], ["Fe", "48h", 0, 0.1734, 0.1734], ["B", "24e", 0.2721, 0, 0]], "relaxed_in": "r²SCAN", "starting_structure": "a calculated one from the Alexandria database"}, "ground_state": {"method": "r²SCAN", "program": "dft", "energy_above_hull_meV_per_atom": 69, "magnetic_order": "ferrimagnetic"}, "notes_on_the_results": {"notes": ["Among the atoms of B, Vzz lies along 3 different directions.", "By Löwdin's projections, B's p orbital along the axis of Vzz holds 0.99 electrons, and the two across it 1.04 each on average. These counts move charge from anions to cations, so they compare only between sites with like neighbours, and to about 0.03 electron. In our tests an imbalance of under 0.2 electron followed the gradient poorly.", "At Fe2 and Fe3, a coarser mesh of k-points may change the gradient by up to a quarter, or by 0.04 × 10²¹ V/m² where it is small."]}, "run_times": {"this_property": ["r²SCAN single point with electric field gradients, 2 runs (29 atoms, spin-polarised): 46 s (6×6×6 k-mesh) and 50 s (7×7×7 k-mesh) on 16 vCPUs (Intel Xeon).", "r²SCAN single point (29 atoms, 7×7×7 k-mesh, spin-polarised): 1.8 min on 16 vCPUs (Intel Xeon).", "Together these used 54 vCPU-minutes."]}}